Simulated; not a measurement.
{"formula": "TlHgBrF2", "space_group": "P2_1/m", "property": "spin–orbit splittings at the band edges", "method": {"name": "r²SCAN with spin–orbit coupling", "program": "dft", "known_error": "In our tests on 11 semiconductors with no atom heavier than tellurium, r²SCAN's split-off energies were typically 5% under the measured ones (in Carrier and Wei, arXiv:cond-mat/0403409), while its gaps are usually too narrow, and its spin splittings have had only one test against measurement (Sakano et al., arXiv:1205.3005)."}, "notes": ["The bands, and so the gap, were made self-consistent with spin–orbit coupling, with no atom moved.", "The crystal has an inversion, which with time reversal keeps every level twofold, so no band's spins are split.", "Coordinates of k are in the reciprocal axes of the conventional cell.", "The remaining notes are on the crystal's structure and ground state.", "Without spin–orbit coupling, the gap in r²SCAN+rVV10 of a halide of Tl or Pb is typically about 10% too narrow."], "caution": "The crystal's structure or ground state is in some doubt; see the notes after the results.", "structure": {"cell": {"a": 6.461, "b": 4.015, "c": 8.645, "beta": 105.36}, "sites": [["Tl", "2e", 0.2273, 0.25, 0.4251], ["Hg", "2e", 0.2022, 0.25, 0.9245], ["Br", "2e", 0.5519, 0.25, 0.8277], ["F", "2e", 1.0186, 0.25, 0.648], ["F", "2e", 1.0077, 0.25, 0.1135]], "relaxed_in": "r²SCAN+rVV10", "starting_structure": "a calculated one from the Alexandria database"}, "values": {"r²SCAN_gap_without_the_coupling_eV": 1.94, "r²SCAN_gap_with_the_coupling_eV": 1.91, "valence_top_at": "near k = (0, 0.25, 0.5)", "conduction_bottom_at": "zone-boundary point k = (0, 0, 0.5)", "valence_spin_splitting_meV": 0, "valence_spin_splitting_coefficient_α_eV_Å": 0, "conduction_spin_splitting_meV": 0, "conduction_spin_splitting_coefficient_α_eV_Å": 0}, "ground_state": {"method": "r²SCAN+rVV10", "program": "dft", "energy_above_hull_meV_per_atom": 18, "magnetic_order": "none"}, "notes_on_the_results": {"notes": ["Without the coupling, neither edge is a threefold level that lies clear of the other bands, so no split-off energy is given.", "The remaining notes are on the crystal's structure and ground state.", "The crystal's strongest bonds, judged by their lengths, formed layers before its relaxation, and now form a three-dimensional network."]}, "run_times": {"this_property": ["r²SCAN single point, 2 runs (10 atoms): 11 s (48 k-points) and 24 s (180 k-points) on 4 vCPUs (Intel Xeon).", "r²SCAN single point with band energies (10 atoms, 48 k-points, bands at 98 k-points): 8 s on 16 vCPUs (Intel Xeon).", "r²SCAN single point with band energies, 3 runs (10 atoms, 48 k-points): from 15 s (bands at 15 k-points) to 22 s (bands at 26 k-points) on 4 vCPUs (Intel Xeon), summing to 55 s.", "r²SCAN+SOC single point with band energies (10 atoms, 48 k-points, with a search for the band edges over many further k-points): 33 s on 16 vCPUs (Intel Xeon).", "Together these used 17 vCPU-minutes."]}}